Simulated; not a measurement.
{"material": "amorphous Si₆₁Al₂₃Ge₁₆ oxide", "family": "silicate glasses and oxynitrides", "design": {"base": "Si", "second": "Al", "second_percent": 23, "third": "Ge", "third_percent": 16, "fourth": null, "fourth_percent": 0, "nitrogen": 0}, "nominal_atomic_percent": {"Al": 7.97, "Ge": 5.55, "O": 65.34, "Si": 21.14}, "method": "One cell of this glass, which learned potentials quenched from the melt and DFT then relaxed. One cell's values scatter about the glass's. Springs kept the hot anions from pairing. So fast a quench leaves more disorder than a real glass has, and the composition may really crystallise or unmix. VASP then calculated the cells in r²SCAN+rVV10 at one k-point, without spin. A cell counts as relaxed if no force is over 0.15 eV/Å. A learned potential proposes how the ions follow a strain or a field, and directions in which it slides are pinned. That can leave one cell's modulus a fifth too high. The moduli are Voigt's averages, an upper bound. Neighbours are counted within 1.32 times the cation's usual distance to its three nearest anions, and their means are over the cations. The mean bond length averages each kind of bond's median. The formation energy is from the elements' crystals and molecules, whose runs had their own cutoff and k-meshes, with no correction. The electrons' responses are plain r²SCAN's. The spectrum is of independent electrons on a finer mesh, with the empty bands raised by HSE06's shift. Tauc's line is fitted where α is 30,000 to 200,000 per cm, and no gap is given where it ends well below the cells' lowest transitions. The index is at 633 nm, from ε∞ in a finite field, with that spectrum's dispersion.", "check_against_measurements": {"summary": "Against measurements on dense films and bulk glasses of oxides and oxynitrides, this method's mean error, and its root-mean-square error in a change, were: density 1% low and 5% (45 cases); Young's modulus 18% low and 21% (29 cases); index 1% high and 3% (34 cases); dielectric constant κ 3% low and 37% (76 cases); Tauc gap 13% low and 23% (31 cases, and 1 with no value). Over amorphous materials of all sorts, they were 1% high and 2% for 50 bond lengths, and 1% high and 13% for 53 coordination numbers. No formation energy or thermal conductivity was compared.", "properties": {"density": {"bar": "met", "least_change_taken_as_resolved": "12%"}, "Young's modulus": {"bar": "missed, with an error in a change of 21% (23% among films), against a bar of 11% and 64% for predicting no change", "least_change_taken_as_resolved": "26%"}, "refractive index": {"bar": "missed, with an error in a change of 4.1% among films, against a bar of 3.5% and 19% for predicting no change", "least_change_taken_as_resolved": "7%"}, "dielectric constant κ": {"bar": "missed, with an error in a change of 37% (45% among films), against a bar of 15% and 90% for predicting no change", "least_change_taken_as_resolved": "57%"}, "Tauc gap": {"bar": "missed, with an error in a change of 23%, against a bar of 9% and 39% for predicting no change", "least_change_taken_as_resolved": "26%"}, "mean bond length": {"bar": "missed, with an error in a change of 2.7% among films, against a bar of 2% and 22% for predicting no change", "least_change_taken_as_resolved": "4%"}, "mean coordination number": {"bar": "missed, with an error in a change of 13% (15% among films), against a bar of 10% and 69% for predicting no change", "least_change_taken_as_resolved": "17%"}}}, "atoms_in_the_cell": {"Al": 8, "Ge": 6, "O": 66, "Si": 21}, "density_g_per_cm3": 2.603, "youngs_modulus_gpa": 67.009, "mean_coordination": 4.0, "mean_bond_length_angstrom": 1.666, "formation_energy_ev_per_atom": -2.779, "static_dielectric_constant": 4.832, "refractive_index": 1.523, "tauc_gap_ev": 5.767, "bulk_modulus_gpa": 37.31, "shear_modulus_gpa": 27.905, "electronic_dielectric_constant": 2.291, "hse06_gap_between_levels_at_gamma_ev": 5.422, "failures": [], "structure_from_the_learned_potential": {"cubic_cell_side_angstrom": 11.399, "positions_angstrom": {"Al": [[4.212, 8.767, 0.474], [9.379, 5.244, 0.323], [9.176, 6.251, 3.383], [1.441, 0.289, 8.402], [0.222, 7.731, 5.116], [6.999, 7.678, 1.487], [10.788, 10.725, 9.762], [9.371, 3.314, 8.131]], "Ge": [[2.064, 5.089, 5.463], [1.644, 8.513, 2.611], [5.87, 1.563, 1.449], [6.49, 4.519, 0.349], [7.841, 7.843, 9.999], [4.311, 0.53, 4.335]], "O": [[5.474, 4.776, 10.338], [10.009, 5.02, 8.21], [0.706, 6.064, 5.073], [4.054, 6.403, 8.742], [10.852, 2.212, 0.567], [5.995, 5.223, 4.0], [1.266, 8.843, 4.227], [9.777, 2.562, 6.622], [2.146, 3.48, 4.821], [9.75, 5.784, 1.868], [8.513, 5.256, 4.587], [2.047, 4.955, 0.636], [9.613, 9.744, 2.461], [7.469, 1.039, 1.913], [1.855, 6.818, 2.382], [8.259, 9.602, 4.773], [5.599, 8.831, 1.712], [5.106, 0.276, 8.707], [6.317, 7.163, 9.569], [0.235, 0.86, 7.423], [8.406, 8.727, 8.623], [4.786, 10.231, 4.066], [4.79, 7.589, 3.784], [10.269, 10.167, 11.284], [3.541, 7.192, 0.341], [0.984, 2.368, 2.695], [0.591, 0.679, 10.018], [7.726, 0.749, 4.549], [7.653, 3.139, 8.336], [2.005, 7.692, 7.894], [3.595, 5.749, 4.986], [2.89, 0.958, 7.84], [0.061, 0.067, 1.917], [7.022, 10.538, 9.738], [2.264, 5.064, 7.195], [11.263, 8.497, 6.615], [4.865, 1.317, 2.879], [10.983, 5.238, 10.737], [7.526, 3.133, 3.45], [0.726, 9.899, 8.771], [9.005, 6.454, 10.266], [9.859, 11.392, 5.785], [6.775, 3.568, 5.877], [4.555, 9.829, 10.597], [6.067, 5.142, 7.788], [3.273, 9.224, 2.119], [5.487, 0.705, 11.375], [7.98, 7.695, 2.966], [4.023, 5.466, 2.334], [5.059, 2.68, 7.69], [10.166, 2.58, 9.491], [9.443, 11.114, 8.803], [1.706, 5.721, 9.57], [0.562, 8.989, 1.369], [9.734, 1.78, 2.945], [2.613, 0.896, 4.284], [11.058, 7.46, 9.039], [10.082, 7.676, 4.137], [0.224, 1.665, 4.982], [8.144, 4.084, 0.055], [1.231, 3.182, 10.308], [6.589, 6.05, 1.189], [5.626, 3.255, 1.17], [7.803, 8.461, 0.187], [7.57, 10.772, 7.004], [4.833, 0.741, 5.984]], "Si": [[0.554, 8.404, 8.035], [5.506, 5.839, 9.117], [2.547, 6.211, 8.288], [6.41, 3.58, 7.455], [4.652, 9.004, 3.078], [1.212, 4.729, 10.698], [4.452, 1.181, 7.535], [1.532, 2.118, 4.217], [10.781, 10.109, 1.38], [8.082, 10.358, 8.51], [4.603, 5.949, 3.773], [7.224, 4.303, 4.533], [8.324, 11.03, 5.577], [8.153, 1.664, 3.257], [5.528, 11.053, 10.128], [9.0, 8.823, 3.609], [10.695, 1.318, 6.248], [10.336, 6.057, 9.334], [2.904, 6.11, 1.365], [11.353, 2.171, 10.42], [11.085, 1.634, 2.061]]}}, "structure_relaxed_by_dft": {"cubic_cell_side_angstrom": 11.359, "positions_angstrom": {"Al": [[4.18, 8.72, 0.458], [9.354, 5.217, 0.328], [9.159, 6.226, 3.385], [1.433, 0.28, 8.388], [0.216, 7.713, 5.105], [6.982, 7.651, 1.478], [10.727, 10.696, 9.721], [9.332, 3.304, 8.097]], "Ge": [[2.054, 5.067, 5.451], [1.635, 8.479, 2.607], [5.859, 1.554, 1.439], [6.469, 4.504, 0.328], [7.833, 7.837, 9.971], [4.311, 0.541, 4.327]], "O": [[5.463, 4.78, 10.273], [9.967, 5.0, 8.169], [0.691, 6.044, 5.069], [4.052, 6.405, 8.674], [10.811, 2.231, 0.565], [5.989, 5.219, 4.01], [1.272, 8.821, 4.23], [9.731, 2.549, 6.59], [2.164, 3.46, 4.805], [9.736, 5.756, 1.871], [8.509, 5.227, 4.592], [2.029, 4.906, 0.658], [9.568, 9.723, 2.457], [7.456, 1.016, 1.897], [1.85, 6.781, 2.4], [8.197, 9.566, 4.753], [5.581, 8.8, 1.684], [5.131, 0.317, 8.687], [6.297, 7.186, 9.532], [0.233, 0.853, 7.403], [8.43, 8.697, 8.583], [4.791, 10.209, 4.037], [4.769, 7.567, 3.76], [10.206, 10.11, 11.229], [3.528, 7.138, 0.349], [0.99, 2.364, 2.678], [0.578, 0.673, 9.992], [7.685, 0.758, 4.537], [7.619, 3.129, 8.32], [1.986, 7.669, 7.847], [3.584, 5.749, 5.001], [2.886, 0.949, 7.845], [0.065, 0.062, 1.88], [6.973, 10.424, 9.702], [2.232, 5.033, 7.188], [11.192, 8.479, 6.596], [4.874, 1.351, 2.891], [10.949, 5.21, 10.697], [7.495, 3.13, 3.411], [0.714, 9.871, 8.746], [8.965, 6.417, 10.236], [9.82, 11.337, 5.759], [6.762, 3.53, 5.854], [4.492, 9.783, 10.533], [6.086, 5.16, 7.737], [3.254, 9.199, 2.098], [5.463, 0.656, 11.357], [7.952, 7.652, 2.958], [4.007, 5.411, 2.351], [5.018, 2.714, 7.662], [10.127, 2.574, 9.449], [9.381, 11.117, 8.776], [1.727, 5.724, 9.564], [0.54, 8.931, 1.36], [9.71, 1.764, 2.945], [2.608, 0.879, 4.261], [11.018, 7.436, 9.024], [10.053, 7.66, 4.124], [0.228, 1.653, 4.963], [8.125, 4.051, 0.059], [1.237, 3.167, 10.245], [6.56, 6.03, 1.177], [5.586, 3.234, 1.124], [7.817, 8.441, 0.205], [7.519, 10.737, 6.979], [4.823, 0.748, 5.979]], "Si": [[0.538, 8.38, 8.009], [5.504, 5.855, 9.063], [2.541, 6.196, 8.257], [6.387, 3.584, 7.427], [4.641, 8.981, 3.053], [1.218, 4.709, 10.662], [4.44, 1.201, 7.524], [1.535, 2.106, 4.197], [10.729, 10.062, 1.363], [8.046, 10.316, 8.475], [4.59, 5.928, 3.777], [7.211, 4.284, 4.519], [8.278, 10.991, 5.555], [8.126, 1.659, 3.24], [5.495, 10.991, 10.092], [8.958, 8.793, 3.599], [10.655, 1.305, 6.223], [10.295, 6.031, 9.302], [2.894, 6.062, 1.38], [11.311, 2.17, 10.38], [11.051, 1.628, 2.048]]}}, "run_times": ["melt and quench on the learned potential PET-MAD-S 1.6 (with VASP's single points, to correct its pressure), 6 runs (98 to 101 atoms): 7,199 to 15,813 s each on 4 vCPUs (AMD EPYC, Intel Xeon).", "r²SCAN+rVV10 relaxation in VASP, 6 runs (98 to 101 atoms): 493 to 1,123 s each on 16 vCPUs (AMD EPYC, Intel Xeon).", "r²SCAN response to a field in VASP, 4 runs (98 to 101 atoms): 991 to 2,062 s each on 16 vCPUs (AMD EPYC, Intel Xeon).", "r²SCAN+rVV10 force constants in VASP, 4 runs (98 to 101 atoms): 842 to 1,354 s each on 16 vCPUs (AMD EPYC, Intel Xeon).", "r²SCAN+rVV10 elastic constants in VASP, 6 runs (98 to 101 atoms): 1,732 to 3,555 s each on 16 vCPUs (AMD EPYC).", "HSE06 levels in VASP, 4 runs (98 to 101 atoms): 195 to 227 s each on 16 vCPUs (AMD EPYC).", "r²SCAN optical spectrum in VASP, 4 runs (98 to 101 atoms): 564 to 885 s each on 16 vCPUs (AMD EPYC).", "r²SCAN response to a field in VASP (again, by damped steps, as the Born charges had missed their sum rule), 2 runs (98 to 101 atoms): 1,531 to 2,455 s each on 16 vCPUs (AMD EPYC, Intel Xeon)."]}